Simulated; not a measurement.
{"film": "hydrogenated amorphous carbon (a-C:H) with 36% H", "guest": "La", "charge": "0", "method": "Plane-wave PAW DFT in our DFT code, at Γ, in fixed periodic cells with one added atom of the guest. Many starts were proposed by a learned potential, and r²SCAN found every structure here, with a cutoff of 330 eV, coarse grids and a held total spin. Energies are single points at those structures, with a free spin and the program's search for lower electronic states, in r²SCAN, r²SCAN+rVV10 and PBEsol at 570 eV, and in HSE06 and DD-PBE0 at 510 eV. (The cutoffs are smooth, and the program's warnings quote their upper ends, 10% higher.) Another method may prefer another site, spin or path than r²SCAN's. DD-PBE0 is PBE0 with 1/ε∞ of exact exchange, here 0.27. A full shell with a wide gap was tested for a magnetic state only in r²SCAN. There is no spin–orbit coupling, and no thermal or zero-point term. A cell's highest filled and lowest empty Kohn–Sham levels are given where they lie at the guest, shifted for its images, which can put them outside the gap.", "cells": "The film is modelled by 5 periodic cells, with no surface, which were chosen from 12 for a low energy and a wide gap. Each was built from chosen groups, with no dangling bond, by Wooten, Winer and Weaire's bond switching on our own rough springs, at a chosen 1.75 g/cm³, so its chemistry is assumed, and a deposited film has more defects. The learned potential PET-MAD-S 1.6 then relaxed each, with or without a brief anneal, and kept whichever of 20 or more local disturbances lowered it, and r²SCAN+rVV10 relaxed it to zero stress. This record uses 2 of them.", "check_against_measurements": "This film and charge haven't been checked. In the method's main check, which it missed, singly charged ions' barriers in SiO₂ and As₂Se₃ were about a quarter too low. Six looser comparisons were from 56% too low to 31% too high, and four disputed or doubtful measurements were missed by factors of 2 to 9.", "known_errors": "Cells' barriers scatter by a median 21% of their mean. A missed chain leaves a barrier too high, and a missed site too low. Searched twice as hard from another seed, 11 barriers under 2.8 eV moved by a mean of 7% (37% at worst). Higher ones are usually too high: 11 moved by a mean of 12% (39% at worst), mostly downwards. The RPA, at r²SCAN's structures, differed from 113 full shells' barriers by a mean of 4%, and VASP's r²SCAN from 14 barriers by 1%. In cells four times as large, 9 barriers at charge +1 moved by a mean of 1.4%, and 3 other saddles weren't found again. Real films have rarer and deeper traps, and other defects, than a few small cells do.", "film_alone": {"atoms_in_a_cell": {"C": 96, "H": 54}, "density_g_per_cm3": 1.75, "r²SCAN_permittivity_at_Γ_as_a_median_of_three_cells": {"static": 3.82, "optical": 3.73}, "gap_at_Γ_eV": {"r²SCAN": 2.42, "r²SCAN+rVV10": 2.41, "PBEsol": 2.22, "HSE06": 3.15, "DD-PBE0": 4.03}}, "definitions": "A cell's barrier is the highest top on the lowest chain of hops found that takes the guest from its lowest site to a site at least 10 Å away, and counts from the lowest site. The search, in r²SCAN, pulled the guest from the low sites in many directions, ran elastic bands between some of them, converged the saddles that mattered, and relaxed to both sides of each. The other methods were run only at the first site and r²SCAN's one or two highest tops, so they can miss their own highest. It's that atom's own barrier, with no field and no other defect. The charge is the whole cell's, and the barrier has no correction for its images. The film's strain energy is that of its atoms as they stand, with the guest taken away, over the untouched film. Its lasting change compares the last site with the first, each emptied and relaxed. Two of the film's atoms count as bonded up to 0.33 Å over their covalent radii's sum, unless both are Si, Ge, B or P and they share two or more N, O or C neighbours. A bond is listed as broken or made only if their distance also changes by over 0.5 Å, and a metal's contacts with metals, Si or Ge aren't listed.", "this_charge's_mean_energy_over_the_stablest_at_mid-gap_eV": {"HSE06": 0.39}, "methods_spread_percent_of_r²SCAN's": 12, "methods_agree_on_the_cells'_order": true, "by_cell": {"cell 1": {"search": "5 paths that a learned potential proposed, 264 pulls (18 of them drawing together atoms of the film that had lost a bond) and 5 bands met 141 sites and 41 converged saddles, in 13,913 force calls, of which the last 3,968 gained little or nothing.", "r²SCAN": {"lowest_site": {"film's_bonds_changed": {"broken": {"C–H": 2}, "made": {"C–H": 1}}, "neighbours_Å": "H 2.19, H 2.21, H 2.44, C 2.47, C 2.56, C 2.63, H 2.74, C 2.75, C 3.03", "guest's_Bader_charge_e": 1.77, "cell's_moment_μB": 1.0, "guest's_Hirshfeld_moment_μB": 0.13, "highest_filled_level": {"over_the_film's_valence_edge_eV": 1.25, "share_on_the_guest": 0.1}, "film's_strain_energy_eV": 2.35}, "highest_top": {"distance_from_the_lowest_site_Å": 8.0, "film's_bonds_changed_since_then": "none", "neighbours_Å": "H 2.08, H 2.32, H 2.39, H 2.56, C 2.58, H 2.60, H 2.62, H 2.84", "guest's_Bader_charge_e": 1.68, "cell's_moment_μB": 1.0, "guest's_Hirshfeld_moment_μB": 0.35, "film's_strain_energy_eV": 1.92, "atoms_within_3.6_Å_of_the_guest_xyz": "H 0.60 -1.07 -1.68; H -2.07 0.13 -1.03; H 0.96 -2.17 -0.23; H 2.45 0.76 0.03; C -2.23 -0.87 0.94; H -0.18 -1.39 2.19; H 0.30 2.53 -0.62; C -2.62 -0.72 -0.49; H 1.37 2.06 1.41; C 0.72 -2.69 0.71; C -0.37 -2.38 1.74; H -1.37 1.72 -2.06; C 2.65 1.11 -0.99; H -0.58 2.77 1.38; C -1.86 -2.31 1.21; C -2.20 -2.04 -1.13; H -2.59 1.72 0.89; C -2.52 -0.05 2.03; H 2.95 -1.49 -0.67; C 0.92 3.00 -1.40; C -1.88 -2.91 -0.15"}, "hops": [{"top_eV": 1.02, "neighbours_at_the_top_Å": "H 2.10, H 2.22, H 2.33, C 2.39, C 2.43, H 2.65, H 2.76", "next_site_eV": 0.3, "neighbours_there_Å": "H 2.08, H 2.31, H 2.32, H 2.34, C 2.53, C 2.56, C 2.66, H 2.84", "guest_moves_Å": 1.9, "film's_largest_move_Å": 4.1}, {"top_eV": 0.71, "neighbours_at_the_top_Å": "H 2.11, H 2.28, H 2.33, H 2.42, H 2.60, C 2.63, H 2.64, C 2.66, C 2.70, H 2.93", "next_site_eV": 0.49, "neighbours_there_Å": "H 2.15, H 2.40, H 2.41, C 2.43, H 2.46, H 2.48, H 2.50, C 2.64, C 2.75", "guest_moves_Å": 2.5, "film's_largest_move_Å": 2.0, "lesser_sites_passed": 2}, {"top_eV": 0.68, "neighbours_at_the_top_Å": "H 2.15, H 2.17, H 2.38, H 2.41, H 2.44, H 2.61, C 2.64", "next_site_eV": 0.19, "neighbours_there_Å": "H 2.13, H 2.30, H 2.44, H 2.50, C 2.56, H 2.62, C 2.70, C 2.71, C 2.71", "guest_moves_Å": 0.4, "film's_largest_move_Å": 2.1}, {"top_eV": 0.82, "neighbours_at_the_top_Å": "H 2.10, H 2.42, C 2.49, H 2.50, C 3.07, C 3.13, C 3.31", "next_site_eV": 0.3, "neighbours_there_Å": "H 2.10, H 2.30, H 2.47, C 2.57, C 2.59, C 2.66, H 2.84, C 2.94, C 2.99", "guest_moves_Å": 2.8, "film's_largest_move_Å": 1.3, "lesser_sites_passed": 1}, {"top_eV": 0.77, "neighbours_at_the_top_Å": "H 2.09, H 2.33, C 2.54, C 2.55, H 2.63, H 2.75, C 2.81, C 2.86, H 2.88", "next_site_eV": 0.02, "neighbours_there_Å": "H 2.14, C 2.52, H 2.56, C 2.63, C 2.65, C 2.65, H 2.66, H 2.81, H 2.91", "guest_moves_Å": 4.0, "film's_largest_move_Å": 4.4, "lesser_sites_passed": 1}, {"neighbours_at_the_top_Å": "H 2.08, H 2.32, H 2.39, H 2.56, C 2.58, H 2.60, H 2.62, H 2.84", "next_site_eV": 0.33, "neighbours_there_Å": "H 2.12, H 2.33, H 2.36, H 2.40, H 2.44, C 2.45, C 2.48, H 2.64", "guest_moves_Å": 5.5, "film's_largest_move_Å": 5.8, "lesser_sites_passed": 1}], "film's_bonds_changed_at_the_end": "none", "lasting_change_in_the_film_eV": 0.0}}, "cell 2": {"search": "3 paths that a learned potential proposed, 629 pulls (109 of them drawing together atoms of the film that had lost a bond) and 10 bands met 210 sites and 50 converged saddles, in 26,860 force calls, of which the last 14,157 gained little or nothing.", "r²SCAN": {"lowest_site": {"film's_bonds_changed": {"broken": {"C–H": 1}, "made": {"C–H": 1}}, "neighbours_Å": "C 2.44, C 2.63, C 2.69, C 2.70, C 2.71, C 2.80, C 3.27", "guest's_Bader_charge_e": 1.65, "cell's_moment_μB": 1.0, "guest's_Hirshfeld_moment_μB": 0.29, "film's_strain_energy_eV": 1.59, "atoms_within_3.6_Å_of_the_guest_xyz": "C 0.46 2.12 -1.11; H 0.66 1.46 -1.98; C -1.59 -2.10 0.06; C -2.08 1.62 -0.54; C -1.17 -0.41 2.40; C -2.47 -1.01 0.44; C -2.30 -0.21 1.58; C -0.58 -1.70 2.19; C -2.58 0.57 -1.28; C -1.15 -2.43 -1.23; C -0.87 -2.61 1.21; C -1.04 2.57 -1.22; C -1.20 -0.67 -2.97; H -0.38 -3.19 -1.28; H 2.76 2.15 0.22; C -3.45 -0.49 -0.57; C -2.83 2.00 0.68; C -2.24 0.37 -2.74; H -1.39 2.03 2.61"}, "highest_top": {"distance_from_the_lowest_site_Å": 6.2, "film's_bonds_changed_since_then": {"broken": {"C–H": 2}}, "neighbours_Å": "H 2.08, H 2.10, H 2.15, H 2.25, H 2.44, C 2.67", "guest's_Bader_charge_e": 1.78, "cell's_moment_μB": 1.0, "guest's_Hirshfeld_moment_μB": 0.04, "film's_strain_energy_eV": 6.25, "atoms_within_3.6_Å_of_the_guest_xyz": "H 1.26 0.20 1.65; H 1.09 -0.53 -1.72; H 0.51 -1.84 0.99; H -1.11 1.20 -1.54; H 1.07 1.55 -1.55; H 2.48 -0.85 0.46; C -2.45 -1.03 0.23; H 1.41 2.29 0.90; C -2.53 -0.90 -1.18; C -1.22 2.28 -1.60; H -2.26 1.32 1.57; H -0.99 2.94 0.55; C 0.94 -2.81 1.16; C -2.08 -2.41 0.79; H 2.95 1.18 -0.93; C -0.74 3.25 -0.48; C 1.08 2.61 -1.86; C -2.07 -2.00 -1.93; H 0.07 0.70 -3.40; C 3.11 -1.74 0.35"}, "hops": [{"top_eV": 2.57, "neighbours_at_the_top_Å": "C 2.49, H 2.49, C 2.54, C 2.61, H 2.70, C 2.73", "next_site_eV": 0.07, "neighbours_there_Å": "H 2.38, C 2.44, C 2.59, C 2.69, C 2.78, C 2.78, C 2.87, C 3.10", "guest_moves_Å": 0.2, "film's_largest_move_Å": 2.4, "lesser_sites_passed": 1}, {"top_eV": 2.62, "neighbours_at_the_top_Å": "H 2.39, C 2.56, C 2.63, C 2.71, C 2.81, C 2.81, C 2.91, C 3.00", "next_site_eV": 1.36, "neighbours_there_Å": "C 2.49, H 2.53, C 2.60, C 2.63, C 2.76, C 2.81, C 2.86, C 2.86, C 2.88", "guest_moves_Å": 0.3, "film's_largest_move_Å": 1.8}, {"top_eV": 2.88, "neighbours_at_the_top_Å": "H 2.44, C 2.53, C 2.61, C 2.66, C 2.75, C 2.84, C 3.07", "next_site_eV": 0.78, "neighbours_there_Å": "H 2.20, H 2.45, C 2.55, C 2.70, C 2.80, C 2.82, C 2.89, C 3.12", "guest_moves_Å": 0.3, "film's_largest_move_Å": 5.4}, {"top_eV": 2.75, "neighbours_at_the_top_Å": "H 2.18, H 2.26, H 2.34, C 2.61, H 2.61, C 2.62, H 2.65, C 2.66, H 2.88, C 3.31", "next_site_eV": 1.37, "neighbours_there_Å": "H 2.12, H 2.17, H 2.70, C 2.75, C 2.76, C 2.77, H 2.81, C 3.17", "guest_moves_Å": 3.3, "film's_largest_move_Å": 4.6, "lesser_sites_passed": 2}, {"top_eV": 3.53, "neighbours_at_the_top_Å": "H 2.08, H 2.10, H 2.15, H 2.25, H 2.44, C 2.67", "next_site_eV": 2.81, "neighbours_there_Å": "H 2.09, H 2.12, H 2.38, H 2.48, C 2.58, H 2.59, H 2.68, H 2.71", "guest_moves_Å": 4.6, "film's_largest_move_Å": 4.7}, {"top_eV": 3.43, "neighbours_at_the_top_Å": "H 2.06, H 2.13, H 2.34, H 2.53, H 2.59, C 2.61, C 2.62, C 2.71, C 2.71", "next_site_eV": 0.42, "neighbours_there_Å": "H 2.17, C 2.45, H 2.50, C 2.68, C 2.92, C 2.93, C 3.07", "guest_moves_Å": 4.6, "film's_largest_move_Å": 4.9}], "film's_bonds_changed_at_the_end": {"broken": {"C–H": 1}}, "lasting_change_in_the_film_eV": -1.55}}}, "doubts": ["Some of these results are doubtful; see the notes after them."], "notes_on_the_results": {"doubts": ["At the highest top in cell 1, in r²SCAN, r²SCAN+rVV10 and PBEsol, an electron lies in the film, away from the guest.", "In cell 1 the guest leaves the film damaged, so a lower way probably exists, which may be a collective one.", "At the highest top in cell 2, in r²SCAN, r²SCAN+rVV10, PBEsol, HSE06 and DD-PBE0, much of the spin lies in the film, away from the guest."]}, "run_times": ["further relaxations at one charge, in r²SCAN at the searches' cutoff, in our DFT code, 2 runs (151 atoms): 2,166 to 2,416 s each on 16 vCPUs (Intel Xeon).", "a stretch of the search for hops, in r²SCAN at the searches' cutoff, in our DFT code, 5 runs (151 atoms): 519 to 2,837 s each on one H100.", "searches for saddles and their ends with a learned potential, and not DFT, 4 runs (151 atoms): 362 to 600 s each on one shared H100.", "saddles from proposed paths, in r²SCAN at the searches' cutoff, in our DFT code, 2 runs (151 atoms): 148 to 169 s each on one H100.", "single points in r²SCAN, with the search for lower states, in our DFT code, 8 runs (150 to 151 atoms): 195 to 927 s each on 8 vCPUs (AMD EPYC, Intel Xeon).", "single points in r²SCAN, then r²SCAN+rVV10, then PBEsol, with the search for lower states, in our DFT code, 5 runs (151 atoms): 149 to 781 s each on 8 vCPUs (AMD EPYC, Intel Xeon).", "single points in HSE06, then DD-PBE0, with the search for lower states, in our DFT code, 5 runs (151 atoms): 29 to 65 s each on one H100.", "relaxations of the film with the guest taken out, in r²SCAN at the searches' cutoff, in our DFT code, 2 runs (150 atoms): 190 to 318 s each on 4 vCPUs (AMD EPYC)."]}